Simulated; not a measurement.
{"formula": "Sc2BiTe", "space_group": "Pbcm", "property": "optical response and colour of a metal", "method": {"name": "r²SCAN+rVV10", "program": "dft", "known_error": "In our tests on 21 metals, its reflectance near 633 nm missed the measured one by 4 percentage points in the median, but by 19 to 28 in copper, TiN and AuAl₂, and in an earlier test by 38 in VN."}, "notes": ["The spectrum is that of independent particles, without local fields or spin–orbit coupling. The free electrons' damping isn't calculated, but taken as 0.1 eV. The transitions between bands are smeared by 0.1 eV, and their lifetimes, which would smooth peaks and dips, are left out.", "A reflectance is a flat surface's at normal incidence, and the colour is that of its mirror reflection in daylight. They and ε are means over polarisations. The film is free-standing and has that mean ε, and the sunlight is AM1.5G. The sphere is far smaller than the wavelength, and a value for a range is a mean over photon energy.", "The lowest plasmon is taken as the first energy at which ε₁ rises through zero with an ε₂ under 2, or under 5 if that zero is sharp. The strongest peak of energy loss can lie far higher. Over 8 eV ε₁ often grazes zero, so the plasmon can be many eV wide, and another zero could have counted. Its energy hasn't been tested against measurement."], "values": {"unscreened_plasma_energy_of_free_electrons_eV": 3.0, "least_unscreened_plasma_energy_over_polarisations_eV": 2.61, "polarisation_of_plasmon_and_onset": "along c", "lowest_plasmon_eV": 16.24, "interband_onset_eV": null, "reflectance_percent": {"450 nm": 36, "550 nm": 39, "633 nm": 37, "650 nm": 37}, "permittivity_at_633_nm": {"ε1": 8.4, "ε2": 10}, "interband_ε2": {"0.5 eV": 6.8, "0.75 eV": 9.9, "1 eV": 9.9, "1.25 eV": 9.8, "1.5 eV": 11, "2 eV": 10, "3 eV": 9.4, "5 eV": 10}, "colour_CIELAB": {"L*": 69, "a*": -3, "b*": 3, "C*": 4}, "sunlight_absorbed_by_an_opaque_piece_percent": 61, "daylight_through_a_10_nm_film_percent": 36, "width_of_hyperbolic_range_eV": 0.0, "absorption_of_a_small_sphere_in_water_um2_per_um3": {"400 to 700 nm": 14, "700 to 1350 nm": 6.8}, "mean_interband_ε2_from_800_to_2500_nm": 9.8}, "structure": {"cell": {"a": 8.436, "b": 7.302, "c": 6.858}, "sites": [["Sc", "4c", 0.1257, 0.25, 0], ["Sc", "4c", 0.6237, 0.25, 0], ["Bi", "4d", 0.3737, 0.0831, 0.25], ["Te", "4d", 0.1239, 0.5837, 0.25]], "relaxed_in": "r²SCAN+rVV10", "starting_structure": "a calculated one from the Open Quantum Materials Database"}, "ground_state": {"method": "r²SCAN+rVV10", "program": "dft", "energy_above_hull_meV_per_atom": 0, "magnetic_order": "none"}, "notes_on_the_results": {"notes": ["The free electrons' plasma energy is 3.00 eV (2.6 along a, 2.7 along b and 3.6 along c). The plasmon is given for light polarised along c, where the crystal conducts best. That polarisation's ε₁ first rises through zero at 0.84 eV, but with an ε₂ of 7.4 that is too damped to count as a plasmon. The lowest zero that is sharp, or has little loss, is the plasmon at 16.24 eV.", "Up to 8 eV, the mean ε₂ of the transitions between bands has local peaks of 12 at 2.4 eV and 11 at 3.8 eV. For light polarised along c, the ε₂ of the transitions between bands is already over 1 at 0.3 eV, the lowest energy that is looked at, so no onset is given. A clear window, in which it stays under 1 just above the plasmon, is looked for only where the plasmon lies under 5 eV.", "Between 0.5 and 5 eV, a small sphere of it in water absorbs with its most prominent peak at 0.77 eV, where its cross-section for each volume is 7.1 μm² per μm³ and ε is −3.3 + 7.0i for the polarisation that absorbs most. By 5 eV that cross-section has risen further, to 44. The sphere's plasmon needs ε₁ near −3.5 and a small ε₂.", "From 0.61 eV to 0.83 eV, ε₁ is negative for one polarisation and positive for another, and that is the widest of several such stretches. But to count as hyperbolic it has to be larger in size than ε₂ in both, and no such range is 0.05 eV wide. Within that stretch it comes nearest at 0.79 eV, where ε is 3.5 + 14i along a, 3.4 + 15i along b and −2.2 + 7.1i along c."]}, "run_times": {"this_property": ["r²SCAN+rVV10 single point with independent-particle optics (16 atoms, 150 k-points, 156 empty bands): 58 min on 16 vCPUs (AMD EPYC)."]}}